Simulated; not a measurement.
{"formula": "MgPdPt2O6", "space_group": "Cmmm", "property": "point defect", "of": {"defect": "interstitial O"}, "method": {"name": "HSE06 supercell at one k-point, with the atoms held where r²SCAN left them after a search in PBEsol, and corrected for its size", "program": "VASP 6.6.1, with our DFT code for the band gap and the permittivities, and pydefect 0.10.1 for the correction"}, "notes": ["Charges from +2 to −2 were calculated, in a supercell of 80 atoms whose images lie 9.5 Å apart. There, at one mean-value k-point, away from Γ, VASP relaxed 20 defect structures with PBEsol, and then, with r²SCAN, the best at each charge that the defect held. A relaxation stops, often at its first step in the second functional, once it is predicted to gain under 4 meV more in the first or 8 meV in the second, and that gain is counted. One that runs out of steps may have up to 50 meV left. The size correction (after Kumagai and Oba) uses a static permittivity of 11.5 to 13.6 by axis.", "Only its likeliest places were calculated, so a lower one may have been missed. Only the nearest neighbours are listed, so longer bonds may be left out."], "caution": "Some of these results are doubtful; see the notes after them.", "values": {"host_band_gap_eV": 2.17, "stable_charges": [0], "transition_levels": []}, "structure": {"cell": {"a": 7.079, "b": 9.92, "c": 3.17}, "sites": [["Mg", "2a", 0, 0, 0], ["Pd", "2b", 0.5, 0, 0], ["Pt", "4f", 0.25, 0.25, 0.5], ["O", "4j", 0, 0.1482, 0.5], ["O", "8p", 0.2125, 0.3723, 0]], "relaxed_in": "r²SCAN", "starting_structure": "a calculated one from the Open Quantum Materials Database"}, "ground_state": {"method": "r²SCAN", "program": "our DFT code", "energy_above_hull_meV_per_atom": 0, "magnetic_order": "none"}, "notes_on_the_results": {"notes": ["VASP then ran HSE06 on two of the defect's structures and on the perfect cell, with the atoms held. Those are the states that were stable in r²SCAN or might become so, and the hybrid hasn't tested any other charge. The valence-band top is the perfect cell's highest level, moved by r²SCAN's step from its k-point to the true top, and the gap of 2.2 eV is HSE06's by our DFT code. These values leave out spin–orbit coupling, which hardly changes the ground state's gap.", "The defect is neutral at every Fermi level, with no level found in the gap. No positive state was found to be stable in the gap. No negative state was found to be stable in the gap.", "Counting from the valence-band top, the study from r²SCAN's energies, in the same gap, has (+1/0) at 0.44 eV.", "At a charge of 0, it has 1 O at 1.44 Å.", "At a charge of 0, HSE06 leaves a force of 1.7 eV/Å, net of any in the perfect cell, on an atom, so that state might gain up to some tenths of an eV by relaxing.", "The remaining notes are on the crystal's structure and ground state.", "In our tests on compounds of Rh, Ir, Pd, Pt or Au with oxygen or a halogen, so narrow a gap in r²SCAN was typically 45 to 65% narrower than HSE06's, which may itself be too wide."], "on_the_method": {"known_error": "This sort of defect wasn't checked systematically, but donors' levels deeper than 0.1 eV were 0.3 eV from measured ones on average, and anion vacancies' 0.5 eV."}}, "run_times": {"this_property": ["Our DFT code, r²SCAN single point (10 atoms, 105 k-points): 7 s on 4 vCPUs (AMD EPYC).", "Our DFT code, HSE06 single point with band energies (10 atoms, 150 k-points, bands at 5 k-points): 94 s on 16 vCPUs (AMD EPYC).", "Our DFT code, r²SCAN single point with band energies (10 atoms, 150 k-points, bands at 4 k-points): 8 s on 4 vCPUs (AMD EPYC).", "Our DFT code, r²SCAN DFPT Γ-point phonons, permittivity and Born charges with their ground state (10 atoms, 240 k-points, further k-points of its own for the field's response): 43 s on 16 vCPUs (AMD EPYC).", "pydefect, finite-size charge corrections, 19 runs: 2 to 3 s each on 4 vCPUs, summing to 41 s.", "Its runs, timed or not, include those on the perfect crystal, and the semilocal search for the defect's structures."]}}